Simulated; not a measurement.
{"formula": "PrAuSn", "space_group": "P6_3mc", "property": "Seebeck coefficient against doping and temperature", "of": {"carriers": "electrons"}, "method": {"name": "Boltzmann equation at a constant relaxation time, on r²SCAN's bands with spin–orbit coupling", "program": "VASP 6.6.1 and BoltzTraP2 26.3.1", "known_error": "In our tests on six undoped semimetals at 300 K, it had the wrong sign in four, and missed the measured coefficients by 9 to 177 μV/K. In later tests with our DFT code on ScAs and WSi₂, whose bands overlap by over 1 eV, it had the right signs, and missed their small coefficients by up to 7 μV/K. Our only test on a doped crystal whose bands overlap by over 0.1 eV in r²SCAN was Cu₃SbSe₄, which is really a semiconductor, and there it missed measured coefficients by up to 340 μV/K."}, "notes": ["The bands are VASP's, with its own PAW files, since our DFT code can't give spin–orbit coupling with the PAW files that we made to hold 4f in the core. So their gap without the coupling can differ from the ground state's.", "BoltzTraP2 interpolated the bands from 670 k-points that symmetry leaves distinct, and misses further points near the edges by about 7 meV.", "Each mass is that of one parabolic band with as many electrons and the same conductivity or Seebeck coefficient. Those are of the electrons alone, and count the undoped crystal's own among them.", "The values without an axis are for grains of all orientations side by side.", "While one sign of carrier conducts, the coefficient depends on how the relaxation time changes with energy, and not on its length. The second set of values has scattering in proportion to the density of states, which in doped crystals missed measurements by more, nearly always falling short, and sometimes had the wrong sign. Among undoped semimetals it had the measured sign in CoSi, NbP, NbAs, TaAs and ScAs, but on r²SCAN's bands not in Fe₂VAl.", "Doping only moves the Fermi level in the static crystal's bands, which is crude at 10²¹ per cm³. Phonon drag and polarons are left out, and whether the crystal can be so doped or so heated isn't calculated.", "The remaining notes are on the crystal's structure and ground state.", "A real form can lie above another if it is made at high pressure or temperature. DFT can also misrank two forms, as r²SCAN puts rutile above anatase, and hcp Co above bcc.", "Pr is calculated as trivalent, with its 4f electrons held in the core, so their moment and levels are left out. Its PAW file is pslibrary's, regenerated with an added f projector that was set by agreement with VASP.", "The ground state's values with spin–orbit coupling are our DFT code's without it, plus the changes that VASP finds in r²SCAN, since our DFT code can't add it with our PAW files that hold 4f electrons in the core."], "caution": "Some of these results are doubtful; see the notes after them.", "values": {"net_doping_per_cm3": [1e+18, 1e+19, 1e+20, 1e+21], "seebeck_coefficient_microvolt_per_K": {"300 K": [-19, -20, -26, -42], "600 K": [-20, -20, -28, -57], "900 K": [-20, -21, -27, -60]}, "seebeck_coefficient_with_scattering_by_density_of_states_microvolt_per_K": {"300 K": [109, 111, 129, 73], "600 K": [62, 63, 76, 123], "900 K": [37, 38, 48, 101]}, "seebeck_coefficient_by_axis_microvolt_per_K": {"a": {"300 K": [-9, -10, -15, -31], "600 K": [-7, -8, -13, -39], "900 K": [-7, -8, -12, -38]}, "c": {"300 K": [-73, -74, -83, -72], "600 K": [-86, -87, -99, -108], "900 K": [-82, -83, -96, -122]}}, "conductivity_over_relaxation_time_1e18_per_ohm_m_s": {"300 K": [39, 40, 41, 60], "600 K": [44, 44, 45, 61], "900 K": [48, 48, 49, 62]}, "conductivity_over_relaxation_time_by_axis_1e18_per_ohm_m_s": {"a": {"300 K": [50, 50, 51, 67], "600 K": [55, 55, 56, 67], "900 K": [59, 59, 60, 68]}, "c": {"300 K": [18, 18, 21, 47], "600 K": [21, 21, 23, 48], "900 K": [25, 25, 27, 49]}}, "undoped_seebeck_coefficient_microvolt_per_K": {"300 K": -19, "600 K": -19, "900 K": -20}, "undoped_seebeck_coefficient_with_scattering_by_density_of_states_microvolt_per_K": {"300 K": 108, "600 K": 62, "900 K": 37}, "undoped_seebeck_coefficient_by_axis_microvolt_per_K": {"a": {"300 K": -9, "600 K": -7, "900 K": -7}, "c": {"300 K": -73, "600 K": -86, "900 K": -82}}, "undoped_conductivity_over_relaxation_time_1e18_per_ohm_m_s": {"300 K": 39, "600 K": 44, "900 K": 48}, "undoped_conductivity_over_relaxation_time_by_axis_1e18_per_ohm_m_s": {"a": {"300 K": 50, "600 K": 55, "900 K": 59}, "c": {"300 K": 18, "600 K": 21, "900 K": 25}}, "undoped_carriers_of_each_sign_per_cm3": {"300 K": 2.1e+20, "600 K": 2.5e+20, "900 K": 3.1e+20}, "fermi_level_above_the_conduction_band_bottom_eV": {"300 K": [0.0, 0.0, 0.01, 0.08], "600 K": [-0.04, -0.04, -0.02, 0.07], "900 K": [-0.08, -0.08, -0.06, 0.05]}, "conductivity_mass_in_electron_masses": {"300 K": [1.1, 1.1, 1.1, 1.0], "600 K": [1.0, 1.0, 1.0, 1.0], "900 K": [1.1, 1.1, 1.1, 1.1]}, "seebeck_mass_in_electron_masses": {"300 K": [4.4, 4.4, 4.4, 3.7], "600 K": [3.5, 3.5, 3.5, 3.1], "900 K": [2.9, 2.9, 2.9, 2.6]}, "highest_power_factor_over_relaxation_time_1e10_W_per_m_K2_s": {"300 K": 11, "600 K": 20, "900 K": 22}, "doping_at_that_power_factor_per_cm3": {"300 K": 1e+21, "600 K": 1e+21, "900 K": 1e+21}, "seebeck_coefficient_at_that_power_factor_microvolt_per_K": {"300 K": -42, "600 K": -57, "900 K": -60}, "overlap_of_these_bands_eV": 0.62}, "structure": {"cell": {"a": 4.756, "c": 7.803}, "sites": [["Pr", "2a", 0, 0, 0], ["Au", "2b", "1/3", "2/3", 0.188], ["Sn", "2b", "1/3", "2/3", 0.7751]], "relaxed_in": "r²SCAN", "starting_structure": "a calculated one from the Materials Project"}, "ground_state": {"method": "r²SCAN", "program": "our DFT code", "energy_above_hull_meV_per_atom": 14, "magnetic_order_without_4f_moments": "none"}, "notes_on_the_results": {"notes": ["The undoped crystal's own electrons and holes change the coefficient by 10 μV/K or more up to 10²¹ per cm³ at 300 K, up to 10²¹ at 600 K and up to 10²¹ at 900 K, and the second set's often at heavier doping and lower temperature too. Those values hang on the overlap, and on giving electrons and holes the same relaxation time. r²SCAN can close a real gap. In our DFT code and without spin–orbit coupling, HSE06 gives these bands no gap.", "The bands have an overlap of 0.62 eV, against an overlap of 0.63 eV without spin–orbit coupling. A narrow gap or an overlap can change much with the method, and these results with it. The 4f electrons of Pr are held in the core. That leaves out their moments, which would scatter the carriers, and their levels, which may lie in the gap and trap them.", "Within 0.3 eV of their bottom, the conduction bands have minima at a point near k = (0.28, 0, 0) (one valley, in one spin–orbit branch) and at a point near k = (0.33, 0, 0) (6 valleys, in one spin–orbit branch, 0.01 eV higher). Here k is in the reciprocal axes of the conventional cell. Valleys with a barrier of under 15 meV between them count as one. Where the coupling parts the spins, a valley that is named for a point may lie beside it.", "If the real crystal has a gap, even HSE06 may leave it too narrow or closed, since the structure was relaxed without one, which can move the bonds that set it.", "The undoped values hang on the overlap, and the coefficient above all on the assumption that electrons and holes have the same relaxation time. At 300, 600 and 900 K the two sets disagree even in its sign, so the bands alone don't settle it.", "The highest power factor is sought among the dopings of 10¹⁷ to 10²¹ per cm³ that give the coefficient the carriers' own sign, and leave the Fermi level within 0.5 eV of the overlap. At 300, 600 and 900 K it is still rising at one of those limits. At 300, 600 and 900 K its coefficient is under 100 μV/K in size, so the carriers' own conduction of heat would leave a poor thermoelectric.", "The remaining notes are on the crystal's structure and ground state.", "The crystal lies 14 meV per atom above another structure of this formula, one built by analogy with a form of SmAuSn, in space group F-43m."]}, "run_times": {"this_property": ["VASP, r²SCAN single point, 2 runs (6 atoms): 48 s (48 k-points, light settings) and 2.9 min (405 k-points) on 4 vCPUs (AMD EPYC).", "VASP, r²SCAN single point with band energies (6 atoms, 320 k-points, bands at 327 k-points): 28 min on 4 vCPUs (AMD EPYC).", "VASP, r²SCAN+SOC single point with band energies, 4 runs (6 atoms, 486 k-points): from 20 min (bands at 30 k-points) to 2.1 h (bands at 243 k-points) on 16 vCPUs, summing to 4.5 h.", "BoltzTraP2, band interpolation and Boltzmann transport (6 atoms, 22 bands, 670 irreducible k-points): 52 s on 4 vCPUs (AMD EPYC).", "BoltzTraP2, band interpolation and search for valleys (6 atoms, 22 bands, 670 irreducible k-points): 40 s on 4 vCPUs (AMD EPYC).", "Together these used 75 vCPU-hours."]}}